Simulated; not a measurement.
{"formula": "CuZnGaSe3", "space_group": "Cm", "property": "point defect", "of": {"defect": "N on Se's site", "site": ["Se", "2a", 0.1636, 0, 0.4212]}, "method": {"name": "r²SCAN supercell at one k-point, searched from several starting structures in PBEsol, corrected for its size, and set against HSE06's band edges", "program": "VASP 6.6.1, with our DFT code for the band edges and the permittivity, and pydefect 0.10.1 for the correction", "known_error": "Twenty-four acceptors' levels were 0.26 eV from measured ones on average, and mostly too deep; formation energies were 0.5 eV off for Schottky and Frenkel pairs, nearly all in halides, and a like calculation of neutral oxygen vacancies was 0.8 eV off."}, "notes": ["N₂ is taken as no richer than at 1000 K and 1 bar, and all else is at 0 K.", "Only the nearest neighbours are listed, so longer bonds may be left out.", "The remaining notes are on the crystal's structure and ground state.", "r²SCAN puts Cu's and Ag's filled d levels too high, so such a compound's gap is typically 0.6 to 1.1 eV too narrow, and can close."], "caution": "Some of these results are doubtful; see the notes after them.", "structure": {"cell": {"a": 13.153, "b": 3.971, "c": 5.63, "beta": 115.33}, "sites": [["Cu", "2a", 0, 0, 0], ["Zn", "2a", 0.3358, 0, 0.3422], ["Ga", "2a", 0.6635, 0, 0.6838], ["Se", "2a", 0.1636, 0, 0.4212], ["Se", "2a", 0.4996, 0, 0.763], ["Se", "2a", 0.8347, 0, 0.0857]], "relaxed_in": "r²SCAN", "starting_structure": "a calculated one from the Materials Project"}, "values": {"host_band_gap_eV": 1.19, "stable_charges": [0, -1], "transition_levels": [{"charges": "0/-1", "above_valence_band_eV": 0.04, "below_conduction_band_eV": 1.15, "kind": "shallow acceptor"}], "formation_energy_with_fermi_level_at_valence_band_top_eV": {"0": 2.44, "-1": 2.49}, "formation_energy_with_fermi_level_in_mid_gap_eV": 1.89, "growth_for_these_energies": {"favours_the_defect": "most", "chemical_potentials_from_elements_at_0_K_eV": {"N": -1.03, "Se": -0.9}, "in_equilibrium_with": ["the phases into which the crystal would decompose, in its place", "elemental Cu", "N₂ gas at 1000 K and 1 bar", "solid ZnSe from the Materials Project", "solid CuGaSe₂ from the Materials Project", "solid ZnGa₂Se₄ from the Materials Project"]}}, "ground_state": {"method": "r²SCAN", "program": "our DFT code", "energy_above_hull_meV_per_atom": 15, "magnetic_order": "none"}, "notes_on_the_results": {"notes": ["Charges from +1 to −1 were calculated, in a supercell of 48 atoms whose images lie 9.7 Å apart. There, at one mean-value k-point, away from Γ, VASP relaxed ten defect structures with PBEsol, and then, with r²SCAN, the best at each charge that the defect held. A relaxation stops, often at its first step in the second functional, once it is predicted to gain under 4 meV more in the first or 8 meV in the second, and that gain is counted. One that runs out of steps may have up to 50 meV left. The size correction (after Kumagai and Oba) uses a static permittivity of 10.3 to 10.9 by axis, from our DFT code's perturbation theory with r²SCAN. That functional gives this crystal a direct gap of only 0.43 eV, so the permittivity is a rough one, from a coarse k-mesh that avoids the points of high symmetry. Of three sites it is on the one that is lowest at a charge of −1, by 0.07 and 0.32 eV in PBEsol. Its other charges were started only there, and on another site its levels may differ.", "Aligned by the mean electrostatic potential, HSE06's valence-band top lies 0.56 eV below r²SCAN's, and its conduction-band bottom 0.20 eV above r²SCAN's, whose gap is 0.43 eV with the supercell's settings. Unless it is said below, a deep level stays put while those edges move, so its depth changes by that edge's shift.", "The level (0/−1) is shallow: no deeper state of its hole was found by a search that began in PBEsol, and a hydrogen-like model with a calculated band mass of 0.37 free-electron masses binds it by roughly 0.045 eV.", "At a charge of −1, it has 2 Ga at 1.97 Å, 1 Cu at 2.00 Å and 1 Zn at 2.00 Å, where Se had 1 Cu at 2.43 Å, 2 Ga at 2.48 Å and 1 Zn at 2.49 Å.", "These energies put the crystal 15 meV per atom above its competing phases of other formulas, which is within the functional's error, so it is taken as level with them, which narrows the chemical potentials' range or fixes them."]}, "run_times": {"this_property": ["Our DFT code, r²SCAN single point (6 atoms, 64 k-points): 9 s on 4 vCPUs (AMD EPYC).", "Our DFT code, HSE06 single point with band energies (6 atoms, 135 k-points, bands at 3 k-points): 2.0 min on 16 vCPUs (AMD EPYC).", "Our DFT code, r²SCAN single point with band energies (6 atoms, 135 k-points, bands at 4 k-points): 13 s on 4 vCPUs (AMD EPYC).", "Our DFT code, r²SCAN DFPT permittivity and Born charges with their ground state (6 atoms, 72 k-points): 1.7 min on 16 vCPUs (AMD EPYC).", "Our DFT code, r²SCAN DFPT Γ-point phonons with their ground state (6 atoms, 72 k-points): 6.8 min on 16 vCPUs (AMD EPYC).", "pydefect, finite-size charge corrections, 10 runs: 2 to 3 s each on 4 vCPUs, summing to 25 s.", "Its runs, timed or not, include those on the perfect crystal, and any on an element, but not those behind its hull of competing phases."]}}